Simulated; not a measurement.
{"series": "Ions by the loss of X from In(AsH3)X3, in the gas", "what_changes": "the ligand X", "about": "These values are gathered from the members' own records, and the series may have further members that aren't given here. A pair of members is compared in the methods that have both. The methods disagree on it if two put it in opposite orders, each by more than any stated margin, and it's otherwise too close to tell if one is within that margin. Signs are counted likewise. A percentage is null where the mean size is within the margin. Agreement between methods doesn't show that they're right.", "quantities": [{"quantity": "the threshold at 0 K of dissociative attachment, with the electron on what is lost, in eV"}, {"quantity": "the threshold at 0 K of dissociative ionisation, in eV", "methods_and_checks": ["A threshold is the least energy that an electron has to bring for the parts at rest, with no barrier or resonance calculated, and a negative one means that the step gives out energy. Single points in PySCF, in a triple-zeta basis with diffuse functions (quadruple zeta for CCSD(T)), on ωB97X-D3(BJ) structures, with a shared spin–orbit shift and, unless the value is vertical, zero-point energy. A member may never have been made. Each ion has the lowest form that any start reached. Other isomers weren't searched for, and may lie lower. The check that follows covers only the members that are marked as within it. On 16 measured thresholds of dissociative ionisation (of halomethanes, three hydrides and three carbonyls), ωB97M-V is off by a mean of 0.25 eV (2.1%), which passes the limit of 3% that was set beforehand, as do its trends."], "members": [{"member": "e⁻ + InH3(AsH3) → InH2(AsH3)⁺ + H + 2 e⁻ (X = H)", "ωB97M-V": 8.98, "PBE0-D3(BJ)": 8.85, "r²SCAN-D4": 8.96, "B2GP-PLYP-D3(BJ)": 8.83, "CCSD(T)": 8.98}, {"member": "e⁻ + InCl3(AsH3) → InCl2(AsH3)⁺ + Cl + 2 e⁻ (X = Cl)", "ωB97M-V": 10.93, "PBE0-D3(BJ)": 10.85, "r²SCAN-D4": 10.94, "B2GP-PLYP-D3(BJ)": 10.87, "CCSD(T)": 10.92}], "agreement": {"margin": 0.05, "all methods": {"on_each_member's_sign": {"agree": 2, "disagree": 0}, "on_each_pair's_order": {"agree": 1, "disagree": 0}}, "PBE0-D3(BJ) against ωB97M-V": {"on_each_member's_sign": {"agree": 2, "disagree": 0}, "on_each_pair's_order": {"agree": 1, "disagree": 0}, "mean_difference": -0.105, "mean_absolute_difference_as_percent_of_the_mean_size": 1.1, "mean_absolute_difference_in_changes_between_members_as_percent_of_their_mean_size": 2.6}, "r²SCAN-D4 against ωB97M-V": {"on_each_member's_sign": {"agree": 2, "disagree": 0}, "on_each_pair's_order": {"agree": 1, "disagree": 0}, "mean_difference": -0.005, "mean_absolute_difference_as_percent_of_the_mean_size": 0.2, "mean_absolute_difference_in_changes_between_members_as_percent_of_their_mean_size": 1.5}, "B2GP-PLYP-D3(BJ) against ωB97M-V": {"on_each_member's_sign": {"agree": 2, "disagree": 0}, "on_each_pair's_order": {"agree": 1, "disagree": 0}, "mean_difference": -0.105, "mean_absolute_difference_as_percent_of_the_mean_size": 1.1, "mean_absolute_difference_in_changes_between_members_as_percent_of_their_mean_size": 4.6}, "CCSD(T) against ωB97M-V": {"on_each_member's_sign": {"agree": 2, "disagree": 0}, "on_each_pair's_order": {"agree": 1, "disagree": 0}, "mean_difference": -0.005, "mean_absolute_difference_as_percent_of_the_mean_size": 0.1, "mean_absolute_difference_in_changes_between_members_as_percent_of_their_mean_size": 0.5}}}, {"quantity": "the threshold at 0 K of dissociative attachment, with the electron on what remains, in eV"}]}